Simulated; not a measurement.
{"material": "amorphous SiO₂/largely crystalline HfO₂ with an oxide layer of Eu, at 3.6×10¹⁴ cations/cm²", "family": "thinner and thicker dipole layers between amorphous silica and largely crystalline hafnia", "design": {"dopant": "Eu", "codopant": null, "share": 50, "cations": 4}, "added_cations_1e14_per_cm2": {"Eu": 3.63}, "method": "Learned potentials made this structure. NEP89 quenched the two films, and PET-MAD relaxed them, and then, with every mass set to 25 u, melted the middle of the stack at 5000 K, held it at 3200 K for 4.5 ps, cooled it to 1400 K in 9 ps and then to 100 K, and relaxed it. r²SCAN in VASP at 420 eV (PAW, Γ point, dipole correction) then relaxed it for up to 12 steps, towards 0.12 eV/Å. Atoms tagged 0 stayed where the potentials put them, and those tagged 2 moved as one body. A threshold shift is the vacuum step of a blank, which is the same stack with a layer of HfO₂, less this stack's. The learned potential is poor for open 4f shells, so it melted Y in place of Eu, and only the DFT relaxation tells the two apart. There Eu is trivalent, with its 4f electrons held in the core, so their levels are left out of the gap. Our DFT code has no PAW file of Eu, Gd or Yb with 4f in the core, so VASP calculated these cells. The undoped ones are our DFT code's. The blank's layer has as many cations as this one. What HSE06 adds to the blank is taken from a blank with eight. No cell was tested for whether bonds still join the silica to the hafnia.", "check_against_measurements": "At this dose the method failed its check. With La, Al and Y, mean shifts from the blank were 0.165 V off, where predicting no shift gives 0.166, though the three came out in the measured order. From the stack with no layer, which wasn't the check's zero, they were 0.05 V off. The measured values were interpolated or scaled from other doses, and the other elements and quantities are unchecked at this one. No measured shift was compared for Eu.", "limits": "There is no silicon channel, gate metal or fixed charge, and the layer was put at the interface by hand. The potentials have no explicit long-range electrostatics. PET-MAD's energies favour large dipoles more than r²SCAN's do, so it probably exaggerates differences between layers. The slab's free faces can set its gap. The melt's height is fixed by an assumed volume for each oxide, which the added thickness mostly repeats.", "note": "This is one small glass. Its step scatters from glass to glass by 0.6 to 1.2 V, depending on the layer, so only the mean of many is a prediction. A state's shares are of its weight inside VASP's PAW spheres, and another division would give other shares.", "zero_of_the_shifts": "The blank only adds HfO₂ to HfO₂, which should shift nothing, yet its vacuum step lies 0.21 ± 0.05 V from that of the stack with no layer, for an unknown cause. So the zero of these shifts is unsure by about that much, and those from the blank were mostly more negative than the measured ones.", "threshold_shift_of_all_cells_V": {"mean": -0.26, "standard_error": 0.078, "cells": 127, "mean_from_the_stack_with_no_layer": -0.049}, "r2SCAN": {"vacuum_step_hafnia_less_silica_eV": -1.663, "slab_gap_eV": 4.314, "highest_filled_state_shares": {"Si": 0.01, "O": 0.93, "Hf": 0.01, "Eu": 0.05}, "lowest_empty_state_shares": {"Si": 0.0, "O": 0.14, "Hf": 0.86, "Eu": 0.0}, "threshold_shift_V": 0.342, "largest_force_left_eV_per_angstrom": 0.087, "dopants": {"Eu": {"effective_coordination_number": 5.84, "oxygen_bond_angstrom": 2.336, "share_of_its_oxygens_on_Si": 0.53, "share_of_its_oxygens_on_Hf": 0.65}}, "Si_O_Si_bridges": 42, "oxygens_on_one_Si": 12, "O_O_bonds": 0}, "structure_from_the_learned_potentials": {"cell_angstrom": [10.5, 10.5, 28.0], "elements": "Si Si O O O O Si Si O Si Si Si O O Si O O O O O Si Si Si O Si Si O O Si Si O Si O O O O O Si Si O O O O O O O O O O O Si O Si O O O Si O O O Si O O O O O O O O Si Si O O O O O Hf Hf Hf O O O Hf O O O O O Hf O Hf O Hf O O O O Hf O O Hf O Hf Hf Hf O O Hf Hf O Hf O O O O O Hf O O O O O Hf Hf Hf O Hf O Hf O O O O O O Hf O O O O O Hf O Hf Eu O O O O O Eu O Eu Eu", "tags": "1110111010001000001010101001111100010000111001100100101001011110011001011121111112121222212121211222122211121122221211122121211222111122222211211111111111", "positions_angstrom": [[0.286, 3.123, 11.608], [8.123, 1.053, 9.275], [1.906, 5.696, 9.651], [2.651, 1.291, 7.317], [9.455, 0.57, 10.037], [7.33, 7.946, 14.407], [4.537, 8.141, 12.26], [8.625, 1.405, 6.207], [10.217, 9.315, 11.654], [2.862, 2.906, 7.247], [1.826, 6.92, 8.6], [10.411, 3.842, 6.158], [5.719, 7.272, 11.654], [6.499, 3.457, 7.481], [7.624, 4.631, 7.525], [4.256, 3.054, 6.326], [7.015, 5.874, 6.701], [8.949, 10.359, 5.785], [5.245, 9.205, 13.334], [7.37, 8.236, 5.659], [0.159, 0.25, 11.038], [3.783, 0.12, 7.354], [2.616, 4.304, 10.075], [3.461, 9.398, 6.323], [6.871, 9.321, 13.68], [7.291, 8.768, 8.865], [8.755, 1.414, 7.851], [7.731, 9.592, 12.32], [8.079, 3.83, 15.167], [8.016, 3.855, 10.341], [6.65, 3.003, 15.281], [3.75, 5.365, 12.802], [2.096, 7.242, 5.454], [6.136, 8.044, 7.975], [7.091, 1.838, 5.721], [2.812, 4.519, 13.894], [9.135, 4.276, 7.07], [0.604, 6.722, 5.941], [6.324, 7.329, 6.512], [3.176, 3.6, 8.706], [3.515, 4.943, 16.622], [0.465, 4.138, 12.847], [7.449, 2.355, 9.94], [7.843, 4.937, 9.089], [9.776, 2.42, 5.576], [7.986, 8.143, 10.221], [1.699, 8.304, 9.424], [1.421, 3.504, 6.741], [3.222, 7.095, 7.777], [9.606, 3.584, 10.631], [3.409, 7.758, 6.299], [8.639, 8.682, 7.906], [8.759, 8.532, 11.616], [4.869, 7.239, 5.79], [3.606, 8.994, 11.23], [10.0, 7.893, 5.676], [8.78, 8.806, 6.258], [1.66, 0.134, 10.436], [7.026, 10.352, 9.113], [7.339, 4.407, 11.647], [1.187, 4.267, 14.296], [9.037, 7.229, 12.539], [1.628, 3.199, 10.706], [5.224, 0.85, 7.13], [3.758, 9.966, 8.815], [1.125, 2.847, 15.087], [3.634, 4.728, 11.303], [0.204, 5.249, 5.321], [0.657, 6.54, 7.559], [2.71, 9.469, 9.975], [5.748, 2.313, 6.609], [7.425, 10.438, 14.732], [8.522, 3.972, 16.812], [2.904, 0.294, 17.431], [7.582, 2.469, 22.674], [8.475, 0.973, 16.828], [7.199, 5.997, 17.211], [4.437, 4.349, 18.589], [4.56, 7.627, 18.504], [3.264, 5.978, 18.893], [2.962, 7.981, 17.258], [2.332, 5.974, 22.667], [9.651, 7.694, 18.532], [10.024, 2.472, 22.617], [0.624, 9.452, 18.81], [7.584, 5.968, 22.669], [2.325, 9.473, 22.671], [9.978, 7.724, 20.66], [8.728, 7.721, 22.246], [0.477, 7.521, 16.974], [6.142, 9.469, 21.146], [0.585, 6.006, 19.019], [8.729, 0.718, 22.248], [9.062, 2.942, 14.337], [7.255, 4.215, 20.857], [5.869, 7.523, 16.989], [8.48, 7.549, 16.771], [3.476, 0.72, 22.247], [4.728, 0.719, 20.662], [7.257, 0.716, 20.86], [1.454, 9.405, 16.919], [4.728, 7.718, 20.66], [3.476, 7.722, 22.244], [3.478, 4.221, 22.248], [9.707, 0.759, 18.525], [8.568, 9.467, 18.563], [0.24, 9.367, 15.186], [0.892, 5.974, 21.14], [7.082, 2.409, 17.4], [5.891, 5.987, 18.995], [6.142, 5.968, 21.145], [7.256, 7.72, 20.858], [4.728, 4.219, 20.663], [9.979, 0.72, 20.661], [8.549, 2.478, 18.863], [10.025, 5.973, 22.614], [1.869, 6.023, 17.332], [5.871, 4.292, 17.107], [5.82, 2.522, 19.037], [2.006, 7.724, 20.852], [2.007, 0.723, 20.855], [5.375, 9.462, 18.927], [6.141, 2.466, 21.147], [4.678, 3.902, 15.315], [0.889, 9.473, 21.141], [3.338, 2.667, 18.479], [4.488, 0.851, 18.534], [10.02, 9.473, 22.616], [0.893, 2.472, 21.143], [2.331, 2.473, 22.672], [3.657, 2.356, 15.731], [7.808, 5.428, 14.97], [8.586, 5.864, 18.664], [5.146, 4.982, 13.576], [4.767, 9.469, 22.614], [8.729, 4.217, 22.244], [4.773, 2.469, 22.62], [4.774, 5.973, 22.62], [7.577, 9.469, 22.679], [2.007, 4.222, 20.857], [0.724, 5.628, 15.081], [9.884, 4.108, 18.569], [9.979, 4.218, 20.658], [1.983, 2.323, 16.919], [7.052, 6.094, 12.823], [0.498, 0.858, 16.839], [0.153, 1.525, 12.11], [5.85, 0.821, 17.113], [1.005, 4.154, 17.357], [0.588, 2.352, 19.011], [9.647, 0.932, 14.895], [3.504, 6.977, 12.899], [9.682, 7.368, 14.836], [7.113, 9.471, 16.775]]}, "structure_after_r2SCAN": {"cell_angstrom": [10.5, 10.5, 28.0], "elements": "Si Si O O O O Si Si O Si Si Si O O Si O O O O O Si Si Si O Si Si O O Si Si O Si O O O O O Si Si O O O O O O O O O O O Si O Si O O O Si O O O Si O O O O O O O O Si Si O O O O O Hf Hf Hf O O O Hf O O O O O Hf O Hf O Hf O O O O Hf O O Hf O Hf Hf Hf O O Hf Hf O Hf O O O O O Hf O O O O O Hf Hf Hf O Hf O Hf O O O O O O Hf O O O O O Hf O Hf Eu O O O O O Eu O Eu Eu", "tags": "1110111010001000001010101001111100010000111001100100101001011110011001011121111112121222212121211222122211121122221211122121211222111122222211211111111111", "positions_angstrom": [[0.178, 3.122, 11.56], [8.083, 1.067, 9.257], [1.891, 5.709, 9.654], [2.651, 1.291, 7.317], [9.378, 0.58, 10.06], [7.01, 8.011, 14.362], [4.294, 8.127, 12.195], [8.625, 1.405, 6.207], [10.105, 9.335, 11.691], [2.862, 2.906, 7.247], [1.826, 6.92, 8.6], [10.411, 3.842, 6.158], [5.474, 7.273, 11.561], [6.499, 3.457, 7.481], [7.624, 4.631, 7.525], [4.256, 3.054, 6.326], [7.015, 5.874, 6.701], [8.949, 10.359, 5.785], [4.989, 9.231, 13.22], [7.37, 8.236, 5.659], [0.078, 0.255, 11.046], [3.783, 0.12, 7.354], [2.559, 4.293, 10.053], [3.461, 9.398, 6.323], [6.594, 9.363, 13.569], [7.291, 8.768, 8.865], [8.755, 1.414, 7.851], [7.586, 9.604, 12.293], [7.597, 3.826, 15.154], [7.928, 3.828, 10.307], [6.182, 2.976, 15.239], [3.527, 5.356, 12.795], [2.096, 7.242, 5.454], [6.136, 8.044, 7.975], [7.091, 1.838, 5.721], [2.53, 4.509, 13.854], [9.135, 4.276, 7.07], [0.604, 6.722, 5.941], [6.324, 7.329, 6.512], [3.176, 3.6, 8.706], [2.952, 4.835, 16.583], [0.219, 4.169, 12.787], [7.351, 2.348, 9.886], [7.843, 4.937, 9.089], [9.776, 2.42, 5.576], [7.93, 8.127, 10.228], [1.619, 8.343, 9.33], [1.421, 3.504, 6.741], [3.222, 7.095, 7.777], [9.508, 3.532, 10.567], [3.409, 7.758, 6.299], [8.639, 8.682, 7.906], [8.654, 8.544, 11.633], [4.869, 7.239, 5.79], [3.382, 8.996, 11.202], [10.0, 7.893, 5.676], [8.78, 8.806, 6.258], [1.549, 0.16, 10.377], [7.026, 10.352, 9.113], [7.208, 4.34, 11.605], [0.895, 4.278, 14.253], [8.847, 7.237, 12.564], [1.53, 3.222, 10.681], [5.224, 0.85, 7.13], [3.758, 9.966, 8.815], [0.768, 2.863, 15.025], [3.532, 4.696, 11.313], [0.204, 5.249, 5.321], [0.657, 6.54, 7.559], [2.607, 9.509, 9.902], [5.748, 2.313, 6.609], [7.012, 10.523, 14.616], [7.99, 3.923, 16.8], [2.343, 0.26, 17.39], [6.893, 2.424, 22.601], [7.937, 0.972, 16.767], [6.627, 5.958, 17.166], [3.851, 4.3, 18.515], [3.966, 7.576, 18.43], [2.67, 5.925, 18.808], [2.393, 7.947, 17.208], [1.643, 5.928, 22.594], [9.061, 7.643, 18.478], [9.335, 2.426, 22.543], [0.028, 9.425, 18.774], [6.895, 5.922, 22.596], [1.636, 9.427, 22.598], [9.288, 7.679, 20.587], [8.039, 7.675, 22.173], [-0.072, 7.481, 16.96], [5.452, 9.423, 21.073], [-0.033, 5.953, 18.953], [8.04, 0.672, 22.175], [8.644, 3.032, 14.305], [6.566, 4.17, 20.784], [5.287, 7.453, 16.923], [7.92, 7.48, 16.758], [2.787, 0.674, 22.174], [4.039, 0.673, 20.589], [6.568, 0.671, 20.787], [0.914, 9.377, 16.912], [4.039, 7.672, 20.586], [2.787, 7.676, 22.17], [2.789, 4.175, 22.175], [9.122, 0.734, 18.456], [8.005, 9.437, 18.474], [-0.211, 9.35, 15.185], [0.203, 5.928, 21.067], [6.521, 2.364, 17.353], [5.267, 5.939, 18.936], [5.453, 5.922, 21.072], [6.567, 7.675, 20.785], [4.039, 4.174, 20.59], [9.29, 0.674, 20.588], [7.938, 2.429, 18.821], [9.336, 5.927, 22.54], [1.294, 5.95, 17.271], [5.328, 4.241, 17.061], [5.21, 2.488, 18.969], [1.317, 7.679, 20.779], [1.318, 0.678, 20.782], [4.753, 9.414, 18.879], [5.452, 2.42, 21.074], [4.191, 3.839, 15.286], [0.2, 9.428, 21.068], [2.745, 2.619, 18.451], [3.922, 0.815, 18.466], [9.331, 9.428, 22.543], [0.204, 2.427, 21.07], [1.642, 2.427, 22.599], [3.227, 2.286, 15.765], [7.34, 5.431, 14.993], [7.976, 5.816, 18.631], [4.879, 4.965, 13.614], [4.078, 9.423, 22.541], [8.04, 4.172, 22.171], [4.084, 2.423, 22.547], [4.085, 5.927, 22.546], [6.888, 9.424, 22.606], [1.318, 4.177, 20.784], [0.45, 5.619, 15.074], [9.285, 4.067, 18.517], [9.29, 4.173, 20.585], [1.468, 2.295, 16.871], [6.802, 6.056, 12.753], [-0.037, 0.862, 16.802], [0.076, 1.542, 12.104], [5.307, 0.784, 17.07], [0.421, 4.098, 17.323], [-0.043, 2.321, 18.975], [9.179, 0.945, 14.802], [3.28, 6.969, 12.87], [9.292, 7.343, 14.858], [6.572, 9.426, 16.642]]}, "run_times": ["melt and quench of 2 cells with the learned potential PET-MAD, 64 runs (154 atoms): 1,886 to 5,614 s each on 4 vCPUs (AMD EPYC, Intel Xeon).", "r²SCAN relaxation in VASP, 127 runs (154 atoms): 874 to 3,984 s each on 16 vCPUs (AMD EPYC, Intel Xeon).", "HSE06 single point in VASP, 4 runs (154 atoms): 1,485 to 1,872 s each on 16 vCPUs (AMD EPYC, Intel Xeon)."]}